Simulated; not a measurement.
{"material": "amorphous Si₀.₆Ge₀.₄O₂ on GaN", "family": "amorphous insulators on GaN and silicon carbide", "design": {"channel": "GaN", "host": "Si", "guest": "Ge", "share": 0.4, "nitrogen": 0}, "what": "one periodic stack of amorphous Si₀.₆Ge₀.₄O₂ and GaN(0001), with two interfaces", "formula": "Ga120Ge16H18N120O89Si24", "method": "Quenched from the melt with the learned potential PET-MAD, and partly relaxed in r²SCAN with the channel's inner planes held. The barriers use this stack's line-up, HSE06 edges for the channel, and dielectric-dependent PBE0 edges for the vibrating glass. The channel is two mirrored halves, whose backs are capped with hydrogen and face each other across a gap.", "check_against_measurements": {"summary": "Barriers for holes were compared with 18 photoemission values from three groups, mostly of simple oxides on GaN. A change of insulator within one group's values was 0.63 eV off, against 1.03 eV for predicting no change, but among the metal oxides alone it was hardly better than predicting no change. Barriers for electrons failed the same check (1.6 eV off, no better than no change), and oxynitrides, the interface's own dipole and the other properties are unchecked.", "properties": {"barrier for holes": {"bar": "missed, with an error in a change of 0.63 eV, where 0.5 was allowed and predicting no change gives 1.03", "least_change_taken_as_resolved": "0.65 eV"}}, "failed": {"barrier for electrons": "an error in a change of 1.63 eV, against a bar of 0.50 and 1.60 for predicting no change"}}, "known_limit": "Against 12 measured cases on GaN and SiC, ten of this method's conduction edges were within about 0.8 eV, as often high as low. MgO's was about 3 eV too low, and that of an oxide of Al and Ti 1.5 eV too high. So a change in the barrier for electrons between insulators was no better than predicting none.", "caveats": ["By our own rule, a cell is partly crystallised if its cations' strongest Bragg peak is over half a perfect crystal's. Glassy ones have 0.15 to 0.4 of it, and some lie between.", "The hybrid's gaps of these glasses can miss those of real films by about 2 eV either way. Silica's is 9.9 eV against a measured 8.9 (Afanas'ev and Stesmans, 2000), and MgO's barriers on GaN are 2.3 eV for holes and 0.1 for electrons, against a measured 1.2 and 2.8 (Supardan and colleagues, 2019)."], "against_photoemission": "This very pair wasn't compared. In the check's SiO₂ on GaN, the barrier for holes is within 0.1 eV of the median of 2 series of measurements (whose values span 1.2 eV). This design may miss by another amount.", "quench_ps": 13.8, "partly_crystallised": false, "strongest_bragg_peak_of_the_cations": 0.244, "barriers_ev": {"electrons": 3.831, "holes": 1.557}, "r2scan_gap_at_one_k_point_ev": 0.409, "largest_force_left_ev_angstrom": 0.076, "structure_from_learned_potential": {"lattice_angstrom": [[9.567, 5.524, 0.0], [-9.567, 5.524, 0.0], [0.0, 0.0, 47.456]], "sites_fractional": [["Ga", 0.0003, 0.5057, 0.59], ["Ga", 0.1647, 0.8359, 0.5935], ["Ga", 0.0036, 0.0042, 0.5943], ["Ga", 0.1726, 0.3493, 0.5914], ["Ga", 0.3351, 0.6779, 0.5877], ["Ga", 0.3363, 0.1763, 0.5912], ["Ga", 0.4994, 0.5002, 0.5891], ["Ga", 0.6648, 0.8404, 0.5931], ["Ga", 0.4991, 0.0049, 0.588], ["Ga", 0.6625, 0.333, 0.5905], ["Ga", 0.8281, 0.6599, 0.5943], ["Ga", 0.8376, 0.1753, 0.5928], ["N", 0.165, 0.6748, 0.5763], ["N", 0.3304, 0.0045, 0.5777], ["N", 0.1686, 0.1768, 0.5797], ["N", 0.3362, 0.5098, 0.5763], ["N", 0.504, 0.8413, 0.5765], ["N", 0.5006, 0.3347, 0.5754], ["N", 0.6669, 0.6728, 0.5797], ["N", 0.837, 0.0051, 0.5803], ["N", 0.6703, 0.169, 0.5773], ["N", 0.8305, 0.4978, 0.5776], ["N", 0.9941, 0.8318, 0.5798], ["N", 0.0037, 0.3391, 0.5777], ["Ga", 0.1659, 0.6682, 0.536], ["Ga", 0.3317, 0.9999, 0.5366], ["Ga", 0.1668, 0.168, 0.5374], ["Ga", 0.3333, 0.5005, 0.5358], ["Ga", 0.5013, 0.8343, 0.5357], ["Ga", 0.4999, 0.3327, 0.5355], ["Ga", 0.6676, 0.6681, 0.5375], ["Ga", 0.8344, 0.0009, 0.5379], ["Ga", 0.6682, 0.1676, 0.5364], ["Ga", 0.8329, 0.5, 0.5367], ["Ga", 0.9989, 0.8326, 0.538], ["Ga", 0.0005, 0.3339, 0.5366], ["N", 0.0, 0.5, 0.523], ["N", 0.1667, 0.8333, 0.523], ["N", 0.0, 0.0, 0.523], ["N", 0.1667, 0.3333, 0.523], ["N", 0.3333, 0.6667, 0.523], ["N", 0.3333, 0.1667, 0.523], ["N", 0.5, 0.5, 0.523], ["N", 0.6667, 0.8333, 0.523], ["N", 0.5, 0.0, 0.523], ["N", 0.6667, 0.3333, 0.523], ["N", 0.8333, 0.6667, 0.523], ["N", 0.8333, 0.1667, 0.523], ["Ga", 0.0, 0.5, 0.4818], ["Ga", 0.1667, 0.8333, 0.4818], ["Ga", 0.0, 0.0, 0.4818], ["Ga", 0.1667, 0.3333, 0.4818], ["Ga", 0.3333, 0.6667, 0.4818], ["Ga", 0.3333, 0.1667, 0.4818], ["Ga", 0.5, 0.5, 0.4818], ["Ga", 0.6667, 0.8333, 0.4818], ["Ga", 0.5, 0.0, 0.4818], ["Ga", 0.6667, 0.3333, 0.4818], ["Ga", 0.8333, 0.6667, 0.4818], ["Ga", 0.8333, 0.1667, 0.4818], ["N", 0.1667, 0.6667, 0.4683], ["N", 0.3333, 1.0, 0.4683], ["N", 0.1667, 0.1667, 0.4683], ["N", 0.3333, 0.5, 0.4683], ["N", 0.5, 0.8333, 0.4683], ["N", 0.5, 0.3333, 0.4683], ["N", 0.6667, 0.6667, 0.4683], ["N", 0.8333, 1.0, 0.4683], ["N", 0.6667, 0.1667, 0.4683], ["N", 0.8333, 0.5, 0.4683], ["N", 0.0, 0.8333, 0.4683], ["N", 1.0, 0.3333, 0.4683], ["Ga", 0.1667, 0.6667, 0.427], ["Ga", 0.3333, 1.0, 0.427], ["Ga", 0.1667, 0.1667, 0.427], ["Ga", 0.3333, 0.5, 0.427], ["Ga", 0.5, 0.8333, 0.427], ["Ga", 0.5, 0.3333, 0.427], ["Ga", 0.6667, 0.6667, 0.427], ["Ga", 0.8333, 1.0, 0.427], ["Ga", 0.6667, 0.1667, 0.427], ["Ga", 0.8333, 0.5, 0.427], ["Ga", 0.0, 0.8333, 0.427], ["Ga", 1.0, 0.3333, 0.427], ["N", 0.0, 0.5, 0.4136], ["N", 0.1667, 0.8333, 0.4136], ["N", 0.0, 0.0, 0.4136], ["N", 0.1667, 0.3333, 0.4136], ["N", 0.3333, 0.6667, 0.4136], ["N", 0.3333, 0.1667, 0.4136], ["N", 0.5, 0.5, 0.4136], ["N", 0.6667, 0.8333, 0.4136], ["N", 0.5, 0.0, 0.4136], ["N", 0.6667, 0.3333, 0.4136], ["N", 0.8333, 0.6667, 0.4136], ["N", 0.8333, 0.1667, 0.4136], ["Ga", 0.0, 0.5, 0.3723], ["Ga", 0.1667, 0.8333, 0.3723], ["Ga", 0.0, 0.0, 0.3723], ["Ga", 0.1667, 0.3333, 0.3723], ["Ga", 0.3333, 0.6667, 0.3723], ["Ga", 0.3333, 0.1667, 0.3723], ["Ga", 0.5, 0.5, 0.3723], ["Ga", 0.6667, 0.8333, 0.3723], ["Ga", 0.5, 0.0, 0.3723], ["Ga", 0.6667, 0.3333, 0.3723], ["Ga", 0.8333, 0.6667, 0.3723], ["Ga", 0.8333, 0.1667, 0.3723], ["N", 0.1667, 0.6667, 0.3588], ["N", 0.3333, 1.0, 0.3588], ["N", 0.1667, 0.1667, 0.3588], ["N", 0.3333, 0.5, 0.3588], ["N", 0.5, 0.8333, 0.3588], ["N", 0.5, 0.3333, 0.3588], ["N", 0.6667, 0.6667, 0.3588], ["N", 0.8333, 1.0, 0.3588], ["N", 0.6667, 0.1667, 0.3588], ["N", 0.8333, 0.5, 0.3588], ["N", 0.0, 0.8333, 0.3588], ["N", 1.0, 0.3333, 0.3588], ["H", 0.3333, 1.0, 0.3373], ["H", 0.1667, 0.1667, 0.3373], ["H", 0.3333, 0.5, 0.3373], ["H", 0.5, 0.8333, 0.3373], ["H", 0.6667, 0.6667, 0.3373], ["H", 0.6667, 0.1667, 0.3373], ["H", 0.8333, 0.5, 0.3373], ["H", 0.0, 0.8333, 0.3373], ["H", 1.0, 0.3333, 0.3373], ["Ga", 0.9973, 0.4932, 0.0007], ["Ga", 0.1807, 0.8252, 0.9998], ["Ga", 0.0094, 0.0149, 0.9992], ["Ga", 0.1574, 0.3125, 0.0002], ["Ga", 0.3278, 0.6692, 0.0015], ["Ga", 0.3397, 0.1693, 0.0017], ["Ga", 0.4982, 0.4955, 0.9995], ["Ga", 0.6643, 0.8271, 0.0001], ["Ga", 0.5082, 0.9971, 0.9995], ["Ga", 0.6631, 0.3337, 0.9998], ["Ga", 0.835, 0.6671, 0.0042], ["Ga", 0.8225, 0.159, 0.004], ["N", 0.1574, 0.6568, 0.0162], ["N", 0.3393, 0.9979, 0.0118], ["N", 0.1733, 0.1625, 0.017], ["N", 0.3243, 0.4939, 0.0103], ["N", 0.4999, 0.8277, 0.0148], ["N", 0.5014, 0.335, 0.0153], ["N", 0.6683, 0.6647, 0.0141], ["N", 0.8348, 0.9973, 0.0128], ["N", 0.6656, 0.1709, 0.0151], ["N", 0.8334, 0.4999, 0.0134], ["N", 0.0083, 0.8377, 0.0082], ["N", 0.996, 0.3239, 0.013], ["Ga", 0.1656, 0.6654, 0.0561], ["Ga", 0.3349, 0.0004, 0.0542], ["Ga", 0.168, 0.1667, 0.0564], ["Ga", 0.3323, 0.4991, 0.0538], ["Ga", 0.5002, 0.8331, 0.0551], ["Ga", 0.5005, 0.3338, 0.0553], ["Ga", 0.6656, 0.6662, 0.0552], ["Ga", 0.8334, 0.999, 0.0549], ["Ga", 0.6658, 0.1675, 0.0556], ["Ga", 0.8328, 0.4985, 0.055], ["Ga", 0.0023, 0.8351, 0.0545], ["Ga", 0.0003, 0.3328, 0.055], ["N", 0.0, 0.5, 0.0682], ["N", 0.1667, 0.8333, 0.0682], ["N", 0.0, 0.0, 0.0682], ["N", 0.1667, 0.3333, 0.0682], ["N", 0.3333, 0.6667, 0.0682], ["N", 0.3333, 0.1667, 0.0682], ["N", 0.5, 0.5, 0.0682], ["N", 0.6667, 0.8333, 0.0682], ["N", 0.5, 0.0, 0.0682], ["N", 0.6667, 0.3333, 0.0682], ["N", 0.8333, 0.6667, 0.0682], ["N", 0.8333, 0.1667, 0.0682], ["Ga", 0.0, 0.5, 0.1095], ["Ga", 0.1667, 0.8333, 0.1095], ["Ga", 0.0, 0.0, 0.1095], ["Ga", 0.1667, 0.3333, 0.1095], ["Ga", 0.3333, 0.6667, 0.1095], ["Ga", 0.3333, 0.1667, 0.1095], ["Ga", 0.5, 0.5, 0.1095], ["Ga", 0.6667, 0.8333, 0.1095], ["Ga", 0.5, 0.0, 0.1095], ["Ga", 0.6667, 0.3333, 0.1095], ["Ga", 0.8333, 0.6667, 0.1095], ["Ga", 0.8333, 0.1667, 0.1095], ["N", 0.1667, 0.6667, 0.1229], ["N", 0.3333, 1.0, 0.1229], ["N", 0.1667, 0.1667, 0.1229], ["N", 0.3333, 0.5, 0.1229], ["N", 0.5, 0.8333, 0.1229], ["N", 0.5, 0.3333, 0.1229], ["N", 0.6667, 0.6667, 0.1229], ["N", 0.8333, 1.0, 0.1229], ["N", 0.6667, 0.1667, 0.1229], ["N", 0.8333, 0.5, 0.1229], ["N", 0.0, 0.8333, 0.1229], ["N", 1.0, 0.3333, 0.1229], ["Ga", 0.1667, 0.6667, 0.1642], ["Ga", 0.3333, 1.0, 0.1642], ["Ga", 0.1667, 0.1667, 0.1642], ["Ga", 0.3333, 0.5, 0.1642], ["Ga", 0.5, 0.8333, 0.1642], ["Ga", 0.5, 0.3333, 0.1642], ["Ga", 0.6667, 0.6667, 0.1642], ["Ga", 0.8333, 1.0, 0.1642], ["Ga", 0.6667, 0.1667, 0.1642], ["Ga", 0.8333, 0.5, 0.1642], ["Ga", 0.0, 0.8333, 0.1642], ["Ga", 1.0, 0.3333, 0.1642], ["N", 0.0, 0.5, 0.1777], ["N", 0.1667, 0.8333, 0.1777], ["N", 0.0, 0.0, 0.1777], ["N", 0.1667, 0.3333, 0.1777], ["N", 0.3333, 0.6667, 0.1777], ["N", 0.3333, 0.1667, 0.1777], ["N", 0.5, 0.5, 0.1777], ["N", 0.6667, 0.8333, 0.1777], ["N", 0.5, 0.0, 0.1777], ["N", 0.6667, 0.3333, 0.1777], ["N", 0.8333, 0.6667, 0.1777], ["N", 0.8333, 0.1667, 0.1777], ["Ga", 0.0, 0.5, 0.2189], ["Ga", 0.1667, 0.8333, 0.2189], ["Ga", 0.0, 0.0, 0.2189], ["Ga", 0.1667, 0.3333, 0.2189], ["Ga", 0.3333, 0.6667, 0.2189], ["Ga", 0.3333, 0.1667, 0.2189], ["Ga", 0.5, 0.5, 0.2189], ["Ga", 0.6667, 0.8333, 0.2189], ["Ga", 0.5, 0.0, 0.2189], ["Ga", 0.6667, 0.3333, 0.2189], ["Ga", 0.8333, 0.6667, 0.2189], ["Ga", 0.8333, 0.1667, 0.2189], ["N", 0.1667, 0.6667, 0.2324], ["N", 0.3333, 1.0, 0.2324], ["N", 0.1667, 0.1667, 0.2324], ["N", 0.3333, 0.5, 0.2324], ["N", 0.5, 0.8333, 0.2324], ["N", 0.5, 0.3333, 0.2324], ["N", 0.6667, 0.6667, 0.2324], ["N", 0.8333, 1.0, 0.2324], ["N", 0.6667, 0.1667, 0.2324], ["N", 0.8333, 0.5, 0.2324], ["N", 0.0, 0.8333, 0.2324], ["N", 1.0, 0.3333, 0.2324], ["H", 0.3333, 1.0, 0.2539], ["H", 0.1667, 0.1667, 0.2539], ["H", 0.3333, 0.5, 0.2539], ["H", 0.5, 0.8333, 0.2539], ["H", 0.6667, 0.6667, 0.2539], ["H", 0.6667, 0.1667, 0.2539], ["H", 0.8333, 0.5, 0.2539], ["H", 0.0, 0.8333, 0.2539], ["H", 1.0, 0.3333, 0.2539], ["Si", 0.1831, 0.0775, 0.775], ["O", 0.1734, 0.6319, 0.761], ["O", 0.2028, 0.5926, 0.6731], ["Si", 0.0396, 0.4697, 0.9318], ["O", 0.6548, 0.5166, 0.6798], ["O", 0.8687, 0.2149, 0.6303], ["O", 0.043, 0.0385, 0.7926], ["O", 0.4872, 0.0088, 0.6288], ["O", 0.1863, 0.7623, 0.8158], ["Si", 0.997, 0.2798, 0.72], ["O", 0.2265, 0.8193, 0.9237], ["O", 0.1711, 0.7767, 0.7009], ["Si", 0.3239, 0.6466, 0.7533], ["Si", 0.0104, 0.5308, 0.7524], ["Si", 0.7185, 0.0891, 0.7377], ["Si", 0.3029, 0.9263, 0.8118], ["O", 0.3886, 0.4989, 0.878], ["O", 0.5985, 0.2772, 0.6264], ["O", 0.9826, 0.5892, 0.8505], ["Ge", 0.2935, 0.4861, 0.8474], ["Ge", 0.7902, 0.7612, 0.7375], ["O", 0.9963, 0.4868, 0.9633], ["Si", 0.7849, 0.5311, 0.6605], ["O", 0.6756, 0.0378, 0.8583], ["O", 0.9816, 0.3032, 0.9257], ["O", 0.1114, 0.3051, 0.7882], ["O", 0.3379, 0.6765, 0.7196], ["O", 0.9127, 0.1272, 0.8811], ["O", 0.2048, 0.435, 0.6311], ["O", 0.6674, 0.8259, 0.9624], ["O", 0.9455, 0.7962, 0.7198], ["O", 0.8711, 0.1852, 0.8261], ["O", 0.3237, 0.7007, 0.6258], ["Ge", 0.6072, 0.444, 0.9433], ["O", 0.6824, 0.8793, 0.8081], ["O", 0.0332, 0.5346, 0.6279], ["O", 0.1467, 0.0251, 0.7423], ["O", 0.0585, 0.4807, 0.8127], ["O", 0.8868, 0.7631, 0.8045], ["Si", 0.5694, 0.5886, 0.6926], ["O", 0.2981, 0.2488, 0.778], ["O", 0.362, 0.244, 0.8648], ["O", 0.049, 0.022, 0.6321], ["O", 0.6061, 0.028, 0.967], ["O", 0.1552, 0.305, 0.7209], ["O", 0.8777, 0.1269, 0.7307], ["O", 0.4415, 0.487, 0.7133], ["Ge", 0.8077, 0.6021, 0.7877], ["O", 0.4359, 0.4109, 0.6228], ["Si", 0.2802, 0.3832, 0.7853], ["Ge", 0.3735, 0.3482, 0.8933], ["O", 0.4492, 0.7722, 0.7698], ["Ge", 0.192, 0.1582, 0.9446], ["O", 0.7548, 0.5429, 0.8774], ["O", 0.1174, 0.9745, 0.9418], ["O", 0.6454, 0.3316, 0.9622], ["O", 0.292, 0.0015, 0.8403], ["O", 0.3254, 0.1258, 0.6325], ["Si", 0.2857, 0.7292, 0.6933], ["O", 0.162, 0.8572, 0.6321], ["O", 0.0681, 0.1643, 0.9693], ["O", 0.2137, 0.5756, 0.931], ["Si", 0.1403, 0.8951, 0.9143], ["Si", 0.1648, 0.9925, 0.6459], ["O", 0.275, 0.3224, 0.673], ["O", 0.3596, 0.4684, 0.8148], ["Ge", 0.5708, 0.9164, 0.7889], ["O", 0.4817, 0.1416, 0.676], ["O", 0.9293, 0.6558, 0.6737], ["O", 0.917, 0.5376, 0.7778], ["Ge", 0.257, 0.051, 0.7136], ["Si", 0.8333, 0.0645, 0.8503], ["Ge", 0.8717, 0.6076, 0.9052], ["Si", 0.303, 0.3384, 0.7069], ["O", 0.2501, 0.6197, 0.8508], ["O", 0.6713, 0.7295, 0.7098], ["O", 0.7623, 0.03, 0.9267], ["O", 0.7458, 0.2235, 0.899], ["O", 0.2969, 0.7698, 0.9715], ["O", 0.3411, 0.2116, 0.9647], ["O", 0.9602, 0.2973, 0.6874], ["Si", 0.6566, 0.167, 0.8697], ["O", 0.235, 0.0174, 0.893], ["O", 0.9595, 0.5709, 0.7239], ["O", 0.8835, 0.9611, 0.8384], ["O", 0.7155, 0.4929, 0.8162], ["O", 0.8097, 0.8871, 0.7614], ["O", 0.596, 0.956, 0.7205], ["Si", 0.1831, 0.5736, 0.6396], ["O", 0.7728, 0.5808, 0.6291], ["O", 0.6433, 0.8611, 0.6317], ["O", 0.7755, 0.5892, 0.9362], ["O", 0.4849, 0.6108, 0.6658], ["Ge", 0.798, 0.4831, 0.8465], ["O", 0.6852, 0.2069, 0.7226], ["Si", 0.8544, 0.1723, 0.908], ["O", 0.719, 0.3017, 0.8493], ["Ge", 0.0357, 0.3153, 0.8188], ["O", 0.3531, 0.2315, 0.7157], ["O", 0.327, 0.5049, 0.7618], ["O", 0.2248, 0.2665, 0.9159], ["Ge", 0.5567, 0.9231, 0.6511], ["O", 0.46, 0.9506, 0.8101], ["O", 0.787, 0.3858, 0.6654], ["Ge", 0.3608, 0.4547, 0.6491], ["Si", 0.4802, 0.1484, 0.6426], ["O", 0.4237, 0.8561, 0.6769], ["O", 0.5211, 0.5134, 0.9622], ["O", 0.3787, 0.0002, 0.7225], ["Ge", 0.5397, 0.0692, 0.7039], ["O", 0.4948, 0.1064, 0.8777], ["O", 0.989, 0.7859, 0.9025], ["O", 0.7189, 0.6031, 0.7574], ["O", 0.6752, 0.0786, 0.6713], ["Ge", 0.8272, 0.2532, 0.6628], ["Si", 0.121, 0.617, 0.8325], ["Si", 0.3483, 0.0915, 0.8679], ["O", 0.5172, 0.3693, 0.9124], ["Ge", 0.8617, 0.909, 0.7999], ["O", 0.6815, 0.0719, 0.7709], ["Si", 0.625, 0.9249, 0.9448], ["Si", 0.3058, 0.7444, 0.9369], ["O", 0.173, 0.005, 0.6799], ["Si", 0.0001, 0.7024, 0.7041], ["O", 0.2624, 0.9963, 0.7867], ["O", 0.9905, 0.3806, 0.744], ["O", 0.9707, 0.5256, 0.9093], ["O", 0.133, 0.3299, 0.8495], ["O", 0.4718, 0.8218, 0.9296]]}, "structure_after_r2scan": {"lattice_angstrom": [[9.567, 5.524, 0.0], [-9.567, 5.524, 0.0], [0.0, 0.0, 47.456]], "sites_fractional": [["Ga", 0.0007, 0.5046, 0.5898], ["Ga", 0.1646, 0.8349, 0.5933], ["Ga", 0.0033, 0.0023, 0.5941], ["Ga", 0.1724, 0.3471, 0.5913], ["Ga", 0.3346, 0.6761, 0.5877], ["Ga", 0.3375, 0.1777, 0.592], ["Ga", 0.4985, 0.4978, 0.5891], ["Ga", 0.6645, 0.8391, 0.5929], ["Ga", 0.4989, 0.0038, 0.5882], ["Ga", 0.6626, 0.3319, 0.5906], ["Ga", 0.8276, 0.6576, 0.5941], ["Ga", 0.8376, 0.174, 0.5924], ["N", 0.1653, 0.6742, 0.5761], ["N", 0.3307, 0.0048, 0.5779], ["N", 0.1688, 0.1751, 0.5796], ["N", 0.336, 0.5086, 0.5762], ["N", 0.5033, 0.8402, 0.5764], ["N", 0.5013, 0.334, 0.5753], ["N", 0.6661, 0.6707, 0.5798], ["N", 0.8368, 0.0037, 0.58], ["N", 0.67, 0.1678, 0.5773], ["N", 0.8308, 0.4964, 0.5774], ["N", 0.9935, 0.8299, 0.5796], ["N", 0.0039, 0.3381, 0.5774], ["Ga", 0.1659, 0.6683, 0.536], ["Ga", 0.3318, 0.0001, 0.5369], ["Ga", 0.1671, 0.1678, 0.5376], ["Ga", 0.3333, 0.5005, 0.5359], ["Ga", 0.5011, 0.8343, 0.5358], ["Ga", 0.4999, 0.3325, 0.5355], ["Ga", 0.6674, 0.6678, 0.5376], ["Ga", 0.8344, 0.0007, 0.538], ["Ga", 0.668, 0.1674, 0.5365], ["Ga", 0.8328, 0.4996, 0.5367], ["Ga", 0.9987, 0.8323, 0.538], ["Ga", 0.0006, 0.3338, 0.5367], ["N", 0.0, 0.5, 0.523], ["N", 0.1667, 0.8333, 0.523], ["N", 0.0, 0.0, 0.523], ["N", 0.1667, 0.3333, 0.523], ["N", 0.3333, 0.6667, 0.523], ["N", 0.3333, 0.1667, 0.523], ["N", 0.5, 0.5, 0.523], ["N", 0.6667, 0.8333, 0.523], ["N", 0.5, 0.0, 0.523], ["N", 0.6667, 0.3333, 0.523], ["N", 0.8333, 0.6667, 0.523], ["N", 0.8333, 0.1667, 0.523], ["Ga", 0.0, 0.5, 0.4818], ["Ga", 0.1667, 0.8333, 0.4818], ["Ga", 0.0, 0.0, 0.4818], ["Ga", 0.1667, 0.3333, 0.4818], ["Ga", 0.3333, 0.6667, 0.4818], ["Ga", 0.3333, 0.1667, 0.4818], ["Ga", 0.5, 0.5, 0.4818], ["Ga", 0.6667, 0.8333, 0.4818], ["Ga", 0.5, 0.0, 0.4818], ["Ga", 0.6667, 0.3333, 0.4818], ["Ga", 0.8333, 0.6667, 0.4818], ["Ga", 0.8333, 0.1667, 0.4818], ["N", 0.1667, 0.6667, 0.4683], ["N", 0.3333, 1.0, 0.4683], ["N", 0.1667, 0.1667, 0.4683], ["N", 0.3333, 0.5, 0.4683], ["N", 0.5, 0.8333, 0.4683], ["N", 0.5, 0.3333, 0.4683], ["N", 0.6667, 0.6667, 0.4683], ["N", 0.8333, 1.0, 0.4683], ["N", 0.6667, 0.1667, 0.4683], ["N", 0.8333, 0.5, 0.4683], ["N", 0.0, 0.8333, 0.4683], ["N", 1.0, 0.3333, 0.4683], ["Ga", 0.1667, 0.6667, 0.427], ["Ga", 0.3333, 1.0, 0.427], ["Ga", 0.1667, 0.1667, 0.427], ["Ga", 0.3333, 0.5, 0.427], ["Ga", 0.5, 0.8333, 0.427], ["Ga", 0.5, 0.3333, 0.427], ["Ga", 0.6667, 0.6667, 0.427], ["Ga", 0.8333, 1.0, 0.427], ["Ga", 0.6667, 0.1667, 0.427], ["Ga", 0.8333, 0.5, 0.427], ["Ga", 0.0, 0.8333, 0.427], ["Ga", 1.0, 0.3333, 0.427], ["N", 0.0, 0.5, 0.4136], ["N", 0.1667, 0.8333, 0.4136], ["N", 0.0, 0.0, 0.4136], ["N", 0.1667, 0.3333, 0.4136], ["N", 0.3333, 0.6667, 0.4136], ["N", 0.3333, 0.1667, 0.4136], ["N", 0.5, 0.5, 0.4136], ["N", 0.6667, 0.8333, 0.4136], ["N", 0.5, 0.0, 0.4136], ["N", 0.6667, 0.3333, 0.4136], ["N", 0.8333, 0.6667, 0.4136], ["N", 0.8333, 0.1667, 0.4136], ["Ga", 0.0, 0.5, 0.3723], ["Ga", 0.1667, 0.8333, 0.3723], ["Ga", 0.0, 0.0, 0.3723], ["Ga", 0.1667, 0.3333, 0.3723], ["Ga", 0.3333, 0.6667, 0.3723], ["Ga", 0.3333, 0.1667, 0.3723], ["Ga", 0.5, 0.5, 0.3723], ["Ga", 0.6667, 0.8333, 0.3723], ["Ga", 0.5, 0.0, 0.3723], ["Ga", 0.6667, 0.3333, 0.3723], ["Ga", 0.8333, 0.6667, 0.3723], ["Ga", 0.8333, 0.1667, 0.3723], ["N", 0.1667, 0.6667, 0.3588], ["N", 0.3333, 1.0, 0.3588], ["N", 0.1667, 0.1667, 0.3588], ["N", 0.3333, 0.5, 0.3588], ["N", 0.5, 0.8333, 0.3588], ["N", 0.5, 0.3333, 0.3588], ["N", 0.6667, 0.6667, 0.3588], ["N", 0.8333, 1.0, 0.3588], ["N", 0.6667, 0.1667, 0.3588], ["N", 0.8333, 0.5, 0.3588], ["N", 0.0, 0.8333, 0.3588], ["N", 1.0, 0.3333, 0.3588], ["H", 0.3333, 1.0, 0.3373], ["H", 0.1667, 0.1667, 0.3373], ["H", 0.3333, 0.5, 0.3373], ["H", 0.5, 0.8333, 0.3373], ["H", 0.6667, 0.6667, 0.3373], ["H", 0.6667, 0.1667, 0.3373], ["H", 0.8333, 0.5, 0.3373], ["H", 0.0, 0.8333, 0.3373], ["H", 1.0, 0.3333, 0.3373], ["Ga", 0.9967, 0.4913, 1.0], ["Ga", 0.1811, 0.8252, 0.9994], ["Ga", 0.0093, 0.0161, 0.9985], ["Ga", 0.1543, 0.3122, 0.9995], ["Ga", 0.3276, 0.6694, 0.0012], ["Ga", 0.3381, 0.1683, 0.001], ["Ga", 0.4974, 0.4947, 0.9986], ["Ga", 0.6647, 0.8257, 0.9994], ["Ga", 0.5098, 0.9979, 0.9998], ["Ga", 0.6619, 0.3333, 0.9994], ["Ga", 0.835, 0.6664, 0.0034], ["Ga", 0.8131, 0.1526, 0.0004], ["N", 0.157, 0.6561, 0.0159], ["N", 0.3396, 0.9975, 0.0118], ["N", 0.1726, 0.1631, 0.0167], ["N", 0.3241, 0.494, 0.01], ["N", 0.5006, 0.8276, 0.0146], ["N", 0.4997, 0.3343, 0.0149], ["N", 0.6676, 0.6631, 0.0137], ["N", 0.8339, 0.9965, 0.0123], ["N", 0.6642, 0.172, 0.0154], ["N", 0.8337, 0.4997, 0.0131], ["N", 0.0087, 0.8382, 0.0082], ["N", 0.9904, 0.3194, 0.0122], ["Ga", 0.1652, 0.6651, 0.0558], ["Ga", 0.3351, 0.0006, 0.0541], ["Ga", 0.168, 0.1668, 0.0561], ["Ga", 0.332, 0.4988, 0.0534], ["Ga", 0.5003, 0.833, 0.055], ["Ga", 0.5002, 0.3336, 0.0549], ["Ga", 0.6656, 0.6661, 0.0549], ["Ga", 0.8334, 0.9998, 0.0542], ["Ga", 0.6665, 0.168, 0.0555], ["Ga", 0.8329, 0.4986, 0.0547], ["Ga", 0.0024, 0.8354, 0.0541], ["Ga", 0.9987, 0.3312, 0.0541], ["N", 0.0, 0.5, 0.0682], ["N", 0.1667, 0.8333, 0.0682], ["N", 0.0, 0.0, 0.0682], ["N", 0.1667, 0.3333, 0.0682], ["N", 0.3333, 0.6667, 0.0682], ["N", 0.3333, 0.1667, 0.0682], ["N", 0.5, 0.5, 0.0682], ["N", 0.6667, 0.8333, 0.0682], ["N", 0.5, 0.0, 0.0682], ["N", 0.6667, 0.3333, 0.0682], ["N", 0.8333, 0.6667, 0.0682], ["N", 0.8333, 0.1667, 0.0682], ["Ga", 0.0, 0.5, 0.1095], ["Ga", 0.1667, 0.8333, 0.1095], ["Ga", 0.0, 0.0, 0.1095], ["Ga", 0.1667, 0.3333, 0.1095], ["Ga", 0.3333, 0.6667, 0.1095], ["Ga", 0.3333, 0.1667, 0.1095], ["Ga", 0.5, 0.5, 0.1095], ["Ga", 0.6667, 0.8333, 0.1095], ["Ga", 0.5, 0.0, 0.1095], ["Ga", 0.6667, 0.3333, 0.1095], ["Ga", 0.8333, 0.6667, 0.1095], ["Ga", 0.8333, 0.1667, 0.1095], ["N", 0.1667, 0.6667, 0.1229], ["N", 0.3333, 1.0, 0.1229], ["N", 0.1667, 0.1667, 0.1229], ["N", 0.3333, 0.5, 0.1229], ["N", 0.5, 0.8333, 0.1229], ["N", 0.5, 0.3333, 0.1229], ["N", 0.6667, 0.6667, 0.1229], ["N", 0.8333, 1.0, 0.1229], ["N", 0.6667, 0.1667, 0.1229], ["N", 0.8333, 0.5, 0.1229], ["N", 0.0, 0.8333, 0.1229], ["N", 1.0, 0.3333, 0.1229], ["Ga", 0.1667, 0.6667, 0.1642], ["Ga", 0.3333, 1.0, 0.1642], ["Ga", 0.1667, 0.1667, 0.1642], ["Ga", 0.3333, 0.5, 0.1642], ["Ga", 0.5, 0.8333, 0.1642], ["Ga", 0.5, 0.3333, 0.1642], ["Ga", 0.6667, 0.6667, 0.1642], ["Ga", 0.8333, 1.0, 0.1642], ["Ga", 0.6667, 0.1667, 0.1642], ["Ga", 0.8333, 0.5, 0.1642], ["Ga", 0.0, 0.8333, 0.1642], ["Ga", 1.0, 0.3333, 0.1642], ["N", 0.0, 0.5, 0.1777], ["N", 0.1667, 0.8333, 0.1777], ["N", 0.0, 0.0, 0.1777], ["N", 0.1667, 0.3333, 0.1777], ["N", 0.3333, 0.6667, 0.1777], ["N", 0.3333, 0.1667, 0.1777], ["N", 0.5, 0.5, 0.1777], ["N", 0.6667, 0.8333, 0.1777], ["N", 0.5, 0.0, 0.1777], ["N", 0.6667, 0.3333, 0.1777], ["N", 0.8333, 0.6667, 0.1777], ["N", 0.8333, 0.1667, 0.1777], ["Ga", 0.0, 0.5, 0.2189], ["Ga", 0.1667, 0.8333, 0.2189], ["Ga", 0.0, 0.0, 0.2189], ["Ga", 0.1667, 0.3333, 0.2189], ["Ga", 0.3333, 0.6667, 0.2189], ["Ga", 0.3333, 0.1667, 0.2189], ["Ga", 0.5, 0.5, 0.2189], ["Ga", 0.6667, 0.8333, 0.2189], ["Ga", 0.5, 0.0, 0.2189], ["Ga", 0.6667, 0.3333, 0.2189], ["Ga", 0.8333, 0.6667, 0.2189], ["Ga", 0.8333, 0.1667, 0.2189], ["N", 0.1667, 0.6667, 0.2324], ["N", 0.3333, 1.0, 0.2324], ["N", 0.1667, 0.1667, 0.2324], ["N", 0.3333, 0.5, 0.2324], ["N", 0.5, 0.8333, 0.2324], ["N", 0.5, 0.3333, 0.2324], ["N", 0.6667, 0.6667, 0.2324], ["N", 0.8333, 1.0, 0.2324], ["N", 0.6667, 0.1667, 0.2324], ["N", 0.8333, 0.5, 0.2324], ["N", 0.0, 0.8333, 0.2324], ["N", 1.0, 0.3333, 0.2324], ["H", 0.3333, 1.0, 0.2539], ["H", 0.1667, 0.1667, 0.2539], ["H", 0.3333, 0.5, 0.2539], ["H", 0.5, 0.8333, 0.2539], ["H", 0.6667, 0.6667, 0.2539], ["H", 0.6667, 0.1667, 0.2539], ["H", 0.8333, 0.5, 0.2539], ["H", 0.0, 0.8333, 0.2539], ["H", 1.0, 0.3333, 0.2539], ["Si", 0.1752, 0.068, 0.7752], ["O", 0.166, 0.6116, 0.7599], ["O", 0.2012, 0.5835, 0.6729], ["Si", 0.0465, 0.4741, 0.9308], ["O", 0.6488, 0.5037, 0.6788], ["O", 0.8673, 0.2106, 0.6298], ["O", 0.0343, 0.0311, 0.7923], ["O", 0.4858, 0.0032, 0.6288], ["O", 0.1847, 0.7512, 0.8141], ["Si", 0.9907, 0.2653, 0.7195], ["O", 0.2223, 0.8217, 0.9251], ["O", 0.1678, 0.7677, 0.7], ["Si", 0.3203, 0.6354, 0.7527], ["Si", 0.0033, 0.5134, 0.751], ["Si", 0.7141, 0.0761, 0.737], ["Si", 0.2991, 0.9167, 0.8114], ["O", 0.3897, 0.4931, 0.8768], ["O", 0.5901, 0.2695, 0.6258], ["O", 0.9826, 0.5918, 0.8504], ["Ge", 0.2917, 0.4789, 0.8464], ["Ge", 0.785, 0.7478, 0.7371], ["O", 0.0053, 0.4885, 0.9627], ["Si", 0.7821, 0.523, 0.66], ["O", 0.6772, 0.0313, 0.8583], ["O", 0.9897, 0.3082, 0.924], ["O", 0.1104, 0.3057, 0.7874], ["O", 0.3367, 0.6683, 0.7191], ["O", 0.916, 0.1237, 0.8805], ["O", 0.2016, 0.4289, 0.6308], ["O", 0.6629, 0.8183, 0.9616], ["O", 0.9417, 0.7786, 0.7208], ["O", 0.871, 0.1693, 0.8247], ["O", 0.3212, 0.6948, 0.6256], ["Ge", 0.6076, 0.4405, 0.942], ["O", 0.6749, 0.8631, 0.807], ["O", 0.0325, 0.5308, 0.6276], ["O", 0.1393, 0.0153, 0.7425], ["O", 0.0398, 0.4663, 0.8139], ["O", 0.8833, 0.7518, 0.8029], ["Si", 0.5661, 0.578, 0.6917], ["O", 0.2913, 0.2388, 0.7777], ["O", 0.362, 0.2378, 0.8633], ["O", 0.0466, 0.0163, 0.6317], ["O", 0.6348, 0.0369, 0.9696], ["O", 0.1503, 0.2945, 0.7204], ["O", 0.8707, 0.1097, 0.7286], ["O", 0.4364, 0.4768, 0.7119], ["Ge", 0.8024, 0.59, 0.7864], ["O", 0.423, 0.3976, 0.6215], ["Si", 0.2784, 0.3762, 0.7847], ["Ge", 0.3751, 0.3426, 0.8918], ["O", 0.4407, 0.7638, 0.7696], ["Ge", 0.192, 0.1564, 0.9435], ["O", 0.752, 0.534, 0.8765], ["O", 0.1051, 0.9727, 0.9401], ["O", 0.6481, 0.3312, 0.9618], ["O", 0.2871, 0.9864, 0.8408], ["O", 0.3213, 0.1179, 0.6329], ["Si", 0.2831, 0.7206, 0.6931], ["O", 0.1581, 0.8512, 0.6318], ["O", 0.0719, 0.168, 0.9686], ["O", 0.2211, 0.5845, 0.9301], ["Si", 0.1368, 0.8952, 0.9134], ["Si", 0.1606, 0.9855, 0.6461], ["O", 0.2686, 0.3097, 0.6725], ["O", 0.3587, 0.4628, 0.814], ["Ge", 0.5662, 0.9056, 0.7885], ["O", 0.4792, 0.1339, 0.6761], ["O", 0.9249, 0.6496, 0.6732], ["O", 0.9113, 0.5272, 0.7757], ["Ge", 0.2495, 0.0408, 0.7139], ["Si", 0.8334, 0.054, 0.85], ["Ge", 0.872, 0.606, 0.9035], ["Si", 0.2976, 0.3274, 0.7064], ["O", 0.2462, 0.6106, 0.8496], ["O", 0.6703, 0.7187, 0.7087], ["O", 0.7733, 0.0324, 0.927], ["O", 0.747, 0.2175, 0.8989], ["O", 0.3016, 0.7749, 0.9717], ["O", 0.3387, 0.1962, 0.9636], ["O", 0.959, 0.2893, 0.6868], ["Si", 0.6601, 0.1622, 0.8691], ["O", 0.2407, 0.0184, 0.8934], ["O", 0.9596, 0.5522, 0.7214], ["O", 0.875, 0.9439, 0.8386], ["O", 0.7136, 0.4813, 0.8154], ["O", 0.8053, 0.8749, 0.7606], ["O", 0.5895, 0.9454, 0.7196], ["Si", 0.1813, 0.5675, 0.6395], ["O", 0.7689, 0.5723, 0.6285], ["O", 0.6398, 0.8555, 0.6312], ["O", 0.7748, 0.5866, 0.9347], ["O", 0.4832, 0.6006, 0.6645], ["Ge", 0.7999, 0.4773, 0.8455], ["O", 0.6815, 0.1967, 0.7229], ["Si", 0.8614, 0.1732, 0.9072], ["O", 0.7293, 0.2968, 0.8487], ["Ge", 0.0326, 0.3066, 0.8183], ["O", 0.3483, 0.2212, 0.7153], ["O", 0.3294, 0.4964, 0.7608], ["O", 0.2279, 0.2662, 0.9152], ["Ge", 0.5553, 0.9176, 0.6514], ["O", 0.4576, 0.9458, 0.8091], ["O", 0.7859, 0.3784, 0.664], ["Ge", 0.3548, 0.4435, 0.649], ["Si", 0.4765, 0.1407, 0.6429], ["O", 0.4185, 0.8473, 0.6762], ["O", 0.5171, 0.505, 0.9612], ["O", 0.372, 0.9909, 0.7225], ["Ge", 0.534, 0.062, 0.7046], ["O", 0.4981, 0.1048, 0.8763], ["O", 0.9887, 0.7846, 0.9005], ["O", 0.7095, 0.5875, 0.7564], ["O", 0.6739, 0.073, 0.6708], ["Ge", 0.8255, 0.2452, 0.6626], ["Si", 0.1165, 0.6091, 0.8319], ["Si", 0.3494, 0.0856, 0.8671], ["O", 0.5164, 0.3609, 0.9115], ["Ge", 0.8548, 0.8961, 0.7994], ["O", 0.6797, 0.0584, 0.7703], ["Si", 0.6352, 0.9294, 0.9447], ["Si", 0.3092, 0.7526, 0.9369], ["O", 0.1658, 0.9951, 0.6801], ["Si", 0.9969, 0.6893, 0.7037], ["O", 0.2553, 0.988, 0.7872], ["O", 0.9768, 0.3596, 0.744], ["O", 0.9748, 0.5287, 0.9087], ["O", 0.1326, 0.3219, 0.8487], ["O", 0.4774, 0.841, 0.9303]]}, "definitions": "The barrier for holes is the channel's valence edge less the insulator's, and that for electrons is the insulator's conduction edge less the channel's. By our own rule, the glass's valence edge passes over one filled level for every 20 anions, which in oxides usually puts it 0.2 to 0.7 eV under the highest, and with nitrogen can put it further. Its conduction edge passes over up to as many empty levels that are spread over fewer than ten atoms.", "run_times": ["r²SCAN and HSE06 on the channel's crystal (4 atoms): 11 s on 16 vCPUs (Intel Xeon).", "melt, quench and vibrations of the glass with PET-MAD, 6 runs (114 atoms): 1,279 to 2,424 s each on 4 vCPUs (AMD EPYC, Intel Xeon).", "r²SCAN relaxation of the glass in the DFT code, 6 runs (114 atoms): 92 to 279 s each on 16 vCPUs (AMD EPYC, Intel Xeon).", "levels of the glass in the DFT code, once with HSE06 and twice with dielectric-dependent PBE0, 6 runs (114 atoms): 265 to 495 s each on 16 vCPUs (AMD EPYC, Intel Xeon).", "melt and quench of the insulator on the channel with PET-MAD, 10 runs (297 atoms): 797 to 2,267 s each on 16 vCPUs (AMD EPYC, Intel Xeon).", "r²SCAN relaxation of the stack in the DFT code, 10 runs (387 atoms): 276 to 1,215 s each on 16 vCPUs (AMD EPYC, Intel Xeon)."]}